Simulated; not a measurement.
{"property": "core-level binding energies and their shifts (XPS)", "surface": "bare NiSi(010), in the setting Pnma, whose b is the shortest axis", "species": "TaF5 (tantalum pentafluoride), after a reaction on the surface. It is split into F4Ta (bonded to the surface's Si) and F (bonded to the surface's Si). Within the adsorbate 1 Ta–F bond opened. Within the slab 4 Ni–Si bonds opened.", "structure_from": "r²SCAN+rVV10 in our DFT code relaxed it, after a search with a learned potential. That search was for the whole adsorbate and met this product on the way, so other products may lie lower, and the barrier to it wasn't calculated. In that functional it lies at -1.89 eV from the clean slab and the free adsorbate.", "series": ["Core levels of the products of the adsorption of compounds of Ta on bare NiSi(010), in the setting Pnma, whose b is the shortest axis, changing the ligands", "Core levels of the products of the adsorption of TaF5 on bare silicides and aluminides, changing the compound"], "slab": "The slab was cut from the bulk crystal, with 5 atomic layers. The lowest 2 are held at the bulk's places. Here its cell has 40 Ni, 40 Si, Ta and 5 F in all, on 1.13 nm², which makes 0.89 of the added species per nm². This five-layer slab takes a (1×2) distortion of up to 0.5 Å, which is calculated and not a measured one, and an adsorbate can change it. The clean face is metastable, as a rearranged form of a slab of 80 atoms lies about 0.1 eV lower in r²SCAN+rVV10.", "definition": "A binding energy is the energy that takes one electron out of that atom's core shell, with the other electrons relaxed and the nuclei held, as in the main line of an X-ray photoelectron spectrum (XPS). It counts from the Fermi level. For a shift from a gas, the clean face's work function is added. A shift is this line less the other, so that a positive one is a higher binding energy. Its initial-state part is the change in the depth of the shell's Kohn–Sham level without a hole, and its final-state part is the rest, which is negative where the hole is better screened. Satellites, multiplets and vibrations are left out.", "method": "Plane-wave PAW DFT in VASP 6.6.1, in r²SCAN, RPBE and PBEsol, all on that one structure, with a cutoff of 450 eV, real-space projectors, Gaussian smearing of 0.15 eV, a shifted 3×3 mesh, and the Coulomb kernel cut off across the vacuum. The PAW files are Ni, Si_GW, Ta_pv and F. Each energy is the difference of two self-consistent total energies, with and without the hole (ΔSCF). The hole is spherical and has no spin, and the rest of the core is frozen. The runs have no spin. The electron goes to the Fermi level. Our own classical correction, for a charge and its mirror image with the calculated dipole, takes out the repulsion of the hole's periodic images. Charges are Bader's, from critic2, and count the hole's own. They're only a rough guide to a shift, since a hole makes its atom's basin swell, and the border between two atoms of one element moves easily. So a species' gain of Bader electrons overstates what the hole draws from the slab, most of all where its atom is bonded to the surface. A bond here is a distance within about 0.4 Å of the sum of two covalent radii.", "scale": "The calculation gives only differences, so each functional is made to match one measured line of each element, which no shift depends on: Ta 4f7/2 at 21.6 eV from the Fermi level in tantalum (as given by the X-Ray Data Booklet); F 1s at 694.31 eV in HF gas (as given by Beach, 1985); Si 2p3/2 at 107.1 eV in SiH4 gas (our estimate from the 107.3 eV that Ozaki et al., 2016 give for Si 2p, which we take for the doublet's centre); Ni 2p3/2 at 852.8 eV from the Fermi level in NiAl (as given by Hsu et al., 1988).", "known_errors": "Our lab check was on faces of metals, clean and with atoms or small molecules. r²SCAN missed 19 measured shifts of the substrate's own top atoms by 0.07 eV on average, or 20% of their mean size (RPBE by 0.06 eV and PBEsol by 0.06 eV), and by 0.1 at most, and had the right sign in 15 of the 15 of 0.2 eV or more. It missed 34 binding energies by 0.20 eV on average, or 0.05% (RPBE by 0.26 eV and PBEsol by 0.27 eV), and by 0.7 at most. In a change of those from one species or surface to another it missed by 0.29 eV, or 23% of the changes' mean size. That met our own marks. It had no case like this one, with such a species on this sort of substrate, so these values' errors may be larger. A transition metal's own line in a compound is less sure: r²SCAN missed 6 measured shifts of Ti, Cr, Fe and Co between gases by 0.45 eV on average, or 18% (HSE06 by 0.30 eV). The scale of Ta and Ni is set in a metallic crystal, and carries over to other materials less well. On such scales r²SCAN's binding energies of gases were off from measurements by -0.1 to +0.1 eV for Sn, -1.2 to -0.3 eV for Ti, -1.1 to -0.3 eV for Cr, +0.3 to +0.4 eV for Fe and +0.2 to +0.9 eV for Co (at most 0.3%), and no other element was tested. A distance between such a line and another element's has that error too, and shifts between like compounds should be surer. On the molecules by which we chose the PAW files, r²SCAN's shifts differed on average from those of all-electron PySCF, whose whole core relaxes, by 0.19 eV for Ta (6%; 3 molecules; 0.07 eV in the final-state part alone), 0.03 eV for F (3%; 8 molecules; 0.01 eV in the final-state part alone), 0.18 eV for Si (7%; 6 molecules; 0.11 eV in the final-state part alone) and 0.08 eV for Ni (8%; 3 molecules; 0.23 eV in the final-state part alone). In tests on Al, Cu or Ru, a line moved by 0.02 eV on average and 0.07 at most with the holes twice as far apart, at the same coverage (6 holes, in PBEsol); by 0.01 eV on average and 0.02 at most with a finer k-mesh (6 holes, in PBEsol); by 0.04 eV on average and 0.14 at most with a cutoff of 600 eV and exact projectors (6 holes, in r²SCAN). At the top of a tall species the holes' distance moved one by 0.11 eV. No thicker slab of a metal was tested. No shift of a surface species from a free molecule was checked against measurements, and such a one also has the error of the face's vacuum level. The lines are for this coverage, and include the field of the species in the other cells. In three PBEsol tests outside metals, a quarter of the coverage moved a line by 0.14 to 0.37 eV, or 14 to 27% of the species' change to the vacuum level. A line also depends on its structure: bonds 0.02 Å shorter moved one molecule's Hf 4f by 0.22 eV.", "substrate": {"about": "Its own lines are of a hole in a supercell of 96 atoms of the bulk crystal, at the slab's calculated lattice. The scales' crystals have lattices of their own, so even a pure metal's line can differ a little from the one that sets its scale.", "binding_energy_eV": {"Ni 2p3/2": {"r²SCAN": 853.74, "RPBE": 853.68, "PBEsol": 853.66}, "Si 2p3/2": {"r²SCAN": 99.57, "RPBE": 99.68, "PBEsol": 99.77}}, "clean_face's_work_function_eV": {"r²SCAN": 4.72, "RPBE": 4.54, "PBEsol": 4.73}, "work_function_with_the_species_in_r²SCAN_eV": 4.97}, "lines": [{"line": "Ta 4f7/2", "atom": "Ta1", "which_is": "Ta in F4Ta, bonded to 4 F, and to Si of the surface", "atoms_like_it_with_itself": 1, "bond_lengths_ang": {"F": [1.84, 1.85, 1.9, 2.16], "surface Si": [2.52]}, "height_over_the_clean_face's_outermost_heavy_atom_ang": 2.1, "binding_energy_eV": {"r²SCAN": 25.41, "RPBE": 25.15, "PBEsol": 25.08}, "shifts": [{"from": "free TaF5's Ta bonded to 5 F", "eV": {"r²SCAN": -5.85, "RPBE": -5.64, "PBEsol": -5.52}, "initial-state_part_in_r²SCAN_eV": -1.21, "final-state_part_in_r²SCAN_eV": -4.64}], "in_r²SCAN": {"bader_charge_without_and_with_the_hole_e": [2.3, 1.8], "species'_gain_of_bader_electrons_with_the_hole": 1.33, "correction_for_the_hole's_images_already_included_eV": 0.0}}, {"line": "F 1s", "atom": "F2", "which_is": "F in F4Ta, bonded to Ta, and to Si of the surface", "atoms_like_it_with_itself": 1, "bond_lengths_ang": {"Ta": [2.16], "surface Si": [1.74]}, "height_over_the_clean_face's_outermost_heavy_atom_ang": 1.6, "binding_energy_eV": {"r²SCAN": 686.39, "RPBE": 686.24, "PBEsol": 686.34}, "shifts": [{"from": "free TaF5's F bonded to Ta (the mean of 5 such atoms, at 693.10 eV in r²SCAN, which lie from 692.56 to 693.46)", "eV": {"r²SCAN": -1.99, "RPBE": -2.1, "PBEsol": -2.01}, "initial-state_part_in_r²SCAN_eV": 0.72, "final-state_part_in_r²SCAN_eV": -2.71}], "in_r²SCAN": {"bader_charge_without_and_with_the_hole_e": [-0.86, -0.12], "species'_gain_of_bader_electrons_with_the_hole": 0.52, "correction_for_the_hole's_images_already_included_eV": -0.01}}, {"line": "F 1s", "atom": "F3", "which_is": "F, bonded to Si of the surface", "atoms_like_it_with_itself": 1, "bond_lengths_ang": {"surface Si": [1.62]}, "height_over_the_clean_face's_outermost_heavy_atom_ang": 1.6, "binding_energy_eV": {"r²SCAN": 685.13, "RPBE": 685.05, "PBEsol": 685.12}, "shifts": [{"from": "free TaF5's F bonded to Ta (the mean of 5 such atoms, at 693.10 eV in r²SCAN, which lie from 692.56 to 693.46)", "eV": {"r²SCAN": -3.24, "RPBE": -3.29, "PBEsol": -3.23}, "initial-state_part_in_r²SCAN_eV": -0.81, "final-state_part_in_r²SCAN_eV": -2.43}], "in_r²SCAN": {"bader_charge_without_and_with_the_hole_e": [-0.87, -0.09], "species'_gain_of_bader_electrons_with_the_hole": 0.36, "correction_for_the_hole's_images_already_included_eV": -0.01}}, {"line": "F 1s", "atom": "F4", "which_is": "F in F4Ta, bonded to Ta", "atoms_like_it_with_itself": 3, "bond_lengths_ang": {"Ta": [1.9]}, "height_over_the_clean_face's_outermost_heavy_atom_ang": 2.2, "binding_energy_eV": {"r²SCAN": 685.18, "RPBE": 685.09, "PBEsol": 685.16}, "shifts": [{"from": "free TaF5's F bonded to Ta (the mean of 5 such atoms, at 693.10 eV in r²SCAN, which lie from 692.56 to 693.46)", "eV": {"r²SCAN": -3.2, "RPBE": -3.25, "PBEsol": -3.19}, "initial-state_part_in_r²SCAN_eV": -0.3, "final-state_part_in_r²SCAN_eV": -2.9}], "in_r²SCAN": {"bader_charge_without_and_with_the_hole_e": [-0.68, -0.01], "species'_gain_of_bader_electrons_with_the_hole": 0.73, "correction_for_the_hole's_images_already_included_eV": -0.02}}, {"line": "Si 2p3/2", "atom": "Si5", "which_is": "surface Si bonded to 4 Ni and Si, and to F of the species", "atoms_like_it_with_itself": 2, "bond_lengths_ang": {"Ni": [2.26, 2.37, 2.42, 2.43], "Si": [2.48], "species F": [1.62]}, "height_over_the_clean_face's_outermost_heavy_atom_ang": 0.1, "binding_energy_eV": {"r²SCAN": 100.09, "RPBE": 100.13, "PBEsol": 100.21}, "shifts": [{"from": "the substrate's own line", "eV": {"r²SCAN": 0.52, "RPBE": 0.45, "PBEsol": 0.45}, "initial-state_part_in_r²SCAN_eV": 0.23, "final-state_part_in_r²SCAN_eV": 0.29}], "in_r²SCAN": {"bader_charge_without_and_with_the_hole_e": [1.04, 0.39], "range_of_the_like_atoms'_initial-state_shifts_from_this_one_eV": [0.0, 0.26], "correction_for_the_hole's_images_already_included_eV": 0.0}}, {"line": "Si 2p3/2", "atom": "Si6", "which_is": "surface Si bonded to 4 Ni and Si, and to Ta of the species", "atoms_like_it_with_itself": 1, "bond_lengths_ang": {"Ni": [2.25, 2.41, 2.41, 2.42], "Si": [2.5], "species Ta": [2.52]}, "height_over_the_clean_face's_outermost_heavy_atom_ang": 0.1, "binding_energy_eV": {"r²SCAN": 98.88, "RPBE": 98.98, "PBEsol": 99.11}, "shifts": [{"from": "the substrate's own line", "eV": {"r²SCAN": -0.69, "RPBE": -0.7, "PBEsol": -0.66}, "initial-state_part_in_r²SCAN_eV": -0.74, "final-state_part_in_r²SCAN_eV": 0.05}], "in_r²SCAN": {"bader_charge_without_and_with_the_hole_e": [0.12, -0.7], "correction_for_the_hole's_images_already_included_eV": 0.0}}], "agreement_of_the_functionals": {"shifts_whose_sign_they_agree_on": 6, "shifts_whose_sign_they_disagree_on": 0, "their_mean_span": "0.11 eV, or 4% of the shifts' mean size"}, "clean_face's_top_atoms'_binding_energies_in_r²SCAN_eV": ["Si bonded to 4 Ni and Si, 0.0 Å deep: 98.99", "Si bonded to 5 Ni, 0.0 Å deep: 99.49", "Si bonded to 6 Ni and Si, 1.7 Å deep: 99.35"], "structure": {"about": "In Å, with z along the outward normal. The atoms with lines are numbered, and the rest of the species and the slab's nearest atoms follow.", "cell_ang": [[10.179, 0.0, 0.0], [0.0, 11.095, 0.0], [0.0, 0.0, 20.0]], "atoms": ["Ta1 0.00 0.00 0.00", "F2 1.91 0.85 -0.55", "F3 -3.03 0.84 -0.55", "F4 -0.42 1.85 0.04", "Si5 -3.39 1.42 -2.01", "Si6 -0.89 -1.27 -1.99", "F -1.29 -0.41 1.25", "F 1.22 -1.16 0.77", "Si 1.74 1.49 -2.16", "Ni -2.56 -2.78 -2.10", "Ni -5.08 2.93 -2.14", "Ni -4.95 0.37 -3.46", "Ni 0.11 0.40 -3.40", "Ni -0.02 2.92 -2.09", "Ni 0.01 -3.49 -2.23", "Ni -2.41 -0.19 -3.53", "Ni -2.53 3.67 -2.27", "Si -1.52 2.01 -3.53", "Si 0.99 -1.81 -3.53", "Si -1.57 -3.67 -3.83", "Si -4.11 3.89 -3.85", "Ni 2.66 -0.20 -3.55", "Si -3.36 0.91 -5.32", "Si -0.80 -0.70 -5.29", "Ni -7.58 3.66 -2.31", "Si -3.98 -1.84 -3.56", "Si -6.54 2.00 -3.56", "Ni 2.53 -2.70 -2.16", "Si 4.25 -1.30 -2.17"]}, "run_times": ["the ground state of a slab in VASP, in PBEsol and then RPBE and then r²SCAN (86 atoms): 2,105 s on 16 vCPUs (Intel Xeon).", "a core hole of a slab in VASP, in PBEsol and then RPBE and then r²SCAN, 6 runs (86 atoms): 1,319 to 3,815 s each on 16 vCPUs (AMD EPYC, Intel Xeon)."]}